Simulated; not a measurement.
{"formula": "Pt2CuSi4", "space_group": "Cc", "property": "plasma frequency and Fermi velocity", "method": {"name": "r²SCAN", "program": "The DFT code and BoltzTraP2 26.3.1", "known_error": "In our tests on 28 metals, its plasma frequencies missed the measured ones by 13% in the median and were mostly too high, most of all in the magnets Fe and FeSn, at 1.7 and 2.6 times the measured."}, "notes": ["BoltzTraP2 interpolated the bands from 784 irreducible k-points. The sums over the Fermi surface are at 300 K, without spin–orbit coupling. The plasma frequency is Drude's, unscreened. All electrons are taken to have one mean free path λ, which isn't calculated. Correlations that make electrons heavier are left out."], "caution": "The crystal's structure or ground state is in some doubt; see the notes after the results.", "structure": {"cell": {"a": 7.265, "b": 10.058, "c": 6.998, "beta": 119.48}, "sites": [["Pt", "4a", 0, 0.1264, 0], ["Pt", "4a", 0.0047, 0.3741, 0.505], ["Cu", "4a", 0.0063, 0.1202, 0.5823], ["Si", "4a", 0.172, 0.4942, 0.8475], ["Si", "4a", 0.209, 0.0354, 0.3865], ["Si", "4a", 0.3299, 0.2226, 0.6329], ["Si", "4a", 0.331, 0.2327, 0.1894]], "relaxed_in": "r²SCAN", "starting_structure": "a calculated one from the Alexandria database"}, "values": {"plasma_frequency_eV": 3.0, "rms_fermi_velocity_1e5_m_per_s": 5.0, "resistivity_times_mean_free_path_1e-16_ohm_m2": 30.2, "lowest_plasma_frequency_eV": 2.58, "highest_plasma_frequency_eV": 3.54, "resistivity_times_mean_free_path_along_best_axis_1e-16_ohm_m2": 22.5, "resistivity_times_mean_free_path_along_worst_axis_1e-16_ohm_m2": 41.4}, "ground_state": {"method": "r²SCAN", "program": "dft", "energy_above_hull_meV_per_atom": 95, "magnetic_order": "none"}, "notes_on_the_results": {"notes": ["The plasma frequency is 3.54 eV at 2° from a, 2.80 at 2° from the normal to the ab plane and 2.58 along b, with a root mean square of 3.00. On their own k-mesh, these sums have 0.22 states per eV and atom at the Fermi level.", "The resistivity times λ is 22.5 × 10⁻¹⁶ Ω m² along a, 32.6 normal to the ab plane and 41.4 along b, with a harmonic mean of 30.2.", "The remaining notes are on the crystal's structure and ground state.", "Started from a learned potential's guess instead, DFT relaxes the crystal into another form, with space group Cc and 15.57 Å³ per atom, which is 6 meV per atom lower, and which the energy above the hull doesn't count."]}, "run_times": {"this_property": ["r²SCAN single point with band energies, 5 runs (14 atoms, 245 k-points): from 23 s (bands at 110 k-points) to 2.1 min (bands at 784 k-points) on 16 vCPUs (Intel Xeon), summing to 5.9 min.", "BoltzTraP2, band interpolation and Boltzmann transport, 3 runs (14 atoms, 5 bands): from 4 s (110 irreducible k-points) to 9 s (784 irreducible k-points) on 4 vCPUs (AMD EPYC), summing to 19 s.", "Together these used 95 vCPU-minutes."]}}